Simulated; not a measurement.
{"material": "amorphous Bi₆₁Ta₃₉ oxide", "family": "optical oxide films and glasses", "design": {"base": "Bi", "second": "Ta", "second_percent": 39, "third": null, "third_percent": 0, "fourth": null, "fourth_percent": 0}, "nominal_atomic_percent": {"Bi": 21.11, "O": 65.4, "Ta": 13.49}, "method": "The learned potential PET-MAD-S 1.6 cooled 6 melts of about 99 atoms (starting temperature 4200 to 4500 K) at 92 to 98 K/ps, with its pressure corrected to DFT's, to 45% of their starting temperature, and then to 300 K in a few ps. r²SCAN+rVV10 then relaxed each glass's atoms and volume at 0 K. Springs kept the hot anions from pairing. So fast a quench leaves more disorder than a real glass has, and the composition may really crystallise or unmix. VASP then calculated the cells in r²SCAN+rVV10 at one k-point, without spin. A learned potential proposes how the ions follow a strain or a field, and directions in which it slides are pinned. That can leave one cell's modulus a fifth too high. The moduli are Voigt's averages, an upper bound. Neighbours are counted within 1.32 times the cation's usual distance to its three nearest anions, and their means are over the cations. The mean bond length averages each kind of bond's median. The formation energy is from the elements' crystals and molecules, with no correction. The electrons' responses are plain r²SCAN's. The spectrum is of independent electrons on a finer mesh, with the empty bands raised by HSE06's shift. Tauc's line is fitted where α is 30,000 to 200,000 per cm, and no gap is given where it ends well below the cells' lowest transitions. The index is at 633 nm, from ε∞ in a finite field, with that spectrum's dispersion.", "check_against_measurements": {"summary": "Against measurements on dense films and bulk glasses of oxides and oxynitrides, this method's mean error, and its root-mean-square error in a change, were: density 1% low and 5% (45 cases); Young's modulus 18% low and 21% (29 cases); index 1% high and 3% (34 cases); dielectric constant κ 3% low and 37% (76 cases); Tauc gap 13% low and 23% (31 cases, and 1 with no value). Over amorphous materials of all sorts, they were 1% high and 2% for 50 bond lengths, and 1% high and 13% for 53 coordination numbers. No formation energy or thermal conductivity was compared.", "properties": {"density": {"bar": "met", "least_change_taken_as_resolved": "12%"}, "Young's modulus": {"bar": "missed, with an error in a change of 21% (23% among films), against a bar of 11% and 64% for predicting no change", "least_change_taken_as_resolved": "26%"}, "refractive index": {"bar": "missed, with an error in a change of 4.1% among films, against a bar of 3.5% and 19% for predicting no change", "least_change_taken_as_resolved": "7%"}, "dielectric constant κ": {"bar": "missed, with an error in a change of 37% (45% among films), against a bar of 15% and 90% for predicting no change", "least_change_taken_as_resolved": "57%"}, "Tauc gap": {"bar": "missed, with an error in a change of 23%, against a bar of 9% and 39% for predicting no change", "least_change_taken_as_resolved": "26%"}, "mean bond length": {"bar": "missed, with an error in a change of 2.7% among films, against a bar of 2% and 22% for predicting no change", "least_change_taken_as_resolved": "4%"}, "mean coordination number": {"bar": "missed, with an error in a change of 13% (15% among films), against a bar of 10% and 69% for predicting no change", "least_change_taken_as_resolved": "17%"}}}, "density_g_per_cm3": {"mean": 8.278, "standard_error": 0.175, "cells": 6}, "youngs_modulus_gpa": {"mean": 61.203, "standard_error": 4.129, "cells": 5}, "mean_coordination": {"mean": 5.621, "standard_error": 0.086, "cells": 6}, "mean_bond_length_angstrom": {"mean": 2.177, "standard_error": 0.009, "cells": 6}, "formation_energy_ev_per_atom": {"mean": -2.151, "standard_error": 0.015, "cells": 6}, "neighbours": {"Bi": {"O": {"number": 5.571, "median_distance_angstrom": 2.313}}, "O": {"Bi": {"number": 1.805, "median_distance_angstrom": 2.313}, "Ta": {"number": 1.172, "median_distance_angstrom": 1.968}}, "Ta": {"O": {"number": 5.7, "median_distance_angstrom": 1.968}}}, "notes_on_the_results": {"remarks": ["Cell 1 gave no response to a field. Its Born charges missed their sum rule by over 0.1 e an atom, as a stalled run's can, and it is left out.", "Cell 2 gave no response to a field. Its Born charges missed their sum rule by over 0.1 e an atom, as a stalled run's can, and it is left out.", "Cell 2 gave no elastic constants. They came out unstable, which this method's noise can cause.", "Cell 4 gave no response to a field. The electrons didn't reach self-consistency.", "HSE06's highest filled and lowest empty levels at Γ, which may be a defect's, lie 3.89, 3.63, 4.04, 3.75 eV apart in the cells. It puts the six levels on each side of the gap 0.77 eV further apart, on average, than r²SCAN does."]}, "run_times": ["melt and quench on the learned potential PET-MAD-S 1.6, 6 runs (98 to 104 atoms): 3,955 to 10,203 s each on 4 vCPUs (AMD EPYC, Intel Xeon).", "r²SCAN+rVV10 relaxation in VASP, 6 runs (98 to 104 atoms): 456 to 6,449 s each on 16 vCPUs (AMD EPYC, Intel Xeon).", "r²SCAN response to a field in VASP, 3 runs (98 to 99 atoms): 2,312 to 3,804 s each on 16 vCPUs (AMD EPYC, Intel Xeon).", "r²SCAN response to a field in VASP (again, by damped steps, as the Born charges had missed their sum rule), with no result, 2 runs: 3,888 to 4,682 s each on 16 vCPUs (AMD EPYC).", "r²SCAN+rVV10 elastic constants in VASP, 5 runs (98 to 104 atoms): 596 to 2,002 s each on 16 vCPUs (AMD EPYC, Intel Xeon).", "HSE06 levels in VASP, 4 runs (98 to 99 atoms): 241 to 803 s each on 16 vCPUs (AMD EPYC, Intel Xeon).", "r²SCAN optical spectrum in VASP, 4 runs (98 to 99 atoms): 518 to 927 s each on 16 vCPUs (AMD EPYC, Intel Xeon).", "r²SCAN response to a field in VASP (again, by damped steps, as the Born charges had missed their sum rule) (98 atoms): 1,764 s on 16 vCPUs (Intel Xeon).", "r²SCAN+rVV10 elastic constants in VASP, with no result: 1,018 s on 16 vCPUs (Intel Xeon).", "r²SCAN+rVV10 force constants in VASP (99 atoms): 659 s on 16 vCPUs (AMD EPYC).", "r²SCAN response to a field in VASP, with no result: 7,676 s on 16 vCPUs (AMD EPYC)."]}